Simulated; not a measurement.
{"formula": "Y2Ni3AuGa4", "space_group": "P-4m2", "property": "orbital make-up of the electronic states", "method": {"name": "r²SCAN, with Löwdin's projections of the states", "program": "our DFT code", "known_error": "In our tests on 61 crystals, our DFT code and VASP agreed within 0.05 eV on a centre and 1 point on a share nine times in ten, but another choice of orbitals often changes a share by 10 to 60% of itself, and typically moves a centre by 0.1 eV, or by 0.3 for an early metal's d and 0.7 for a metal's p."}, "notes": ["Our DFT code projects the states on free atoms' orbitals, made orthogonal by Löwdin's method, and our own script averages over energy, so counts and shares are approximate.", "A shell's centre is the mean energy of the middle 80% of its filled states, over all its element's atoms, and its marks are the means around their 10% and 90% points. Its count includes its share of the bonds, so a formally empty shell has one too.", "Energies are from the Fermi level, and states are counted down to −12 eV, or −17 for Y 4d, Ga 4s and Ga 4p. A shell may have gaps between its marks, so its centre is a mean and needn't be a level. Weight in a distant band can pull a mark far out, and the centre too.", "Densities of states are of both spins, and are converged to about 5%, except beside narrow peaks and in dips. Those at the Fermi level are averaged over about 0.1 eV, so beside a steep edge they take in its tail.", "The rest of the states lies in shells that aren't named, such as most elements' outer s, or in no orbital, as between the atoms. Most metals' empty p shells aren't projected on, so their neighbours' counts and shares take in part of that weight.", "The d shell of Y is wide enough to take in part of the neighbours' states, so its weight in the filled states and at the Fermi level can be too high.", "These states are calculated without spin–orbit coupling, which would split Au 5d."], "caution": "The crystal's structure or ground state is in some doubt; see the notes after the results.", "structure": {"cell": {"a": 4.05, "c": 10.229}, "sites": [["Y", "2g", 0, 0.5, 0.2637], ["Ni", "1a", 0, 0, 0], ["Ni", "2g", 0, 0.5, 0.6271], ["Au", "1b", 0.5, 0.5, 0], ["Ga", "1c", 0.5, 0.5, 0.5], ["Ga", "1d", 0, 0, 0.5], ["Ga", "2g", 0, 0.5, 0.8531]], "relaxed_in": "r²SCAN", "starting_structure": "a calculated one from the Alexandria database"}, "values": {"filled_shells": {"Y 4d": {"electrons_per_atom": 2.1, "centre_eV": -2.48, "lower_mark_eV": -6.9, "upper_mark_eV": -0.3}, "Ni 3d": {"electrons_per_atom": 8.9, "centre_eV": -1.88, "lower_mark_eV": -3.0, "upper_mark_eV": -0.9}, "Au 5d": {"electrons_per_atom": 9.5, "centre_eV": -5.45, "lower_mark_eV": -6.6, "upper_mark_eV": -3.7}, "Ga 4s": {"electrons_per_atom": 1.2, "centre_eV": -6.83, "lower_mark_eV": -9.2, "upper_mark_eV": -2.6}, "Ga 4p": {"electrons_per_atom": 2.4, "centre_eV": -3.03, "lower_mark_eV": -6.9, "upper_mark_eV": -0.5}}, "states_at_the_fermi_level_per_eV_per_atom": 0.55, "mean_states_per_eV_per_atom_in_ranges_from_the_fermi_level": {"−1.5 to 0 eV": 0.74, "−0.3 to 0 eV": 0.65, "0 to 0.3 eV": 0.56, "0 to 1.5 eV": 0.42}, "shares_at_the_fermi_level_percent": {"Ga 4p": 31, "Ni 3d": 31, "Y 4d": 27, "Au 5d": 3, "Ga 4s": 2, "the rest": 6}, "states_at_the_fermi_level_per_eV_per_atom_of_its_element": {"Y 4d": 0.74, "Ni 3d": 0.57, "Au 5d": 0.15, "Ga 4s": 0.028, "Ga 4p": 0.43}}, "ground_state": {"method": "r²SCAN", "program": "our DFT code", "energy_above_hull_meV_per_atom": 55, "magnetic_order": "ferromagnetic", "kind_of_order_is_decided_in_this_method": false}, "notes_on_the_results": {"notes": ["Within 1.5 eV of the Fermi level the density of states, per eV and atom and averaged over about 0.1 eV, is highest (1.66) at the lower end of that range. Within 1.5 eV of the Fermi level it is lowest (0.30) at +1.10 eV.", "The remaining notes are on the crystal's structure and ground state.", "The magnetic order is undecided, since the lowest states are too close to rank with confidence. DFT often gives a metal weak moments that the real one lacks, so this one's may not be real."]}, "run_times": {"this_property": ["Our DFT code, r²SCAN single point with density of states, 2 runs (10 atoms, 1,792-point k-mesh for the density of states, spin-polarised): 77 s (324 k-points) and 2.4 min (1,014 k-points) on 16 vCPUs (AMD EPYC)."]}}